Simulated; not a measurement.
{"formula": "Rb2OsO2Cl4", "space_group": "I4/mmm", "property": "Mössbauer parameters", "of": {"nucleus": "189Os"}, "method": {"name": "r²SCAN+rVV10", "program": "dft", "known_error": "These runs use's own PAW data, which differ from the ground state's."}, "notes": ["The parameters are for atoms at rest. Velocities are for the γ ray of 36.2 keV. The coupling is eQVzz, for the ground level's tabulated quadrupole moment Q of +860 mb (Stone, IAEA, INDC(NDS)-0833, 2021).", "The isomer shift is against a source of ¹⁸⁹Ir, from the density at the nucleus by a straight line that is fitted to the measured shifts of 5 sites. So few sites, none of them in an alloy, make the known error itself unsure, and three of them are complex ions, which we calculated in salts of our own choice. We haven't compared this nucleus's calculated couplings with measured ones.", "Spin–orbit coupling is left out, which can move the gradients at and beside Os. In our tests it moved some heavy elements' by next to nothing, and Bi's in Bi₂Se₃ by over half.", "The remaining notes are on the crystal's structure and ground state.", "The gap in r²SCAN+rVV10 is typically 20 to 30% too narrow, by our tests."], "structure": {"cell": {"a": 6.993, "c": 9.041}, "sites": [["Rb", "4d", 0, 0.5, 0.25], ["Os", "2a", 0, 0, 0], ["O", "4e", 0, 0, 0.1919], ["Cl", "8h", 0.2427, 0.2427, 0]], "relaxed_in": "r²SCAN+rVV10", "starting_structure": "a calculated one, made by putting other elements into a structure from the Materials Project or the Crystallography Open Database and relaxing it with the learned potential PET-OMat"}, "values": {"sites": {"Os": {"isomer_shift_mm_per_s": -0.46, "quadrupole_coupling_mm_per_s": -48.48, "Vzz_1e21_V_per_m2": -68.1, "asymmetry": 0, "Vzz_axis": "along c (towards a neighbouring O)"}}}, "ground_state": {"method": "r²SCAN+rVV10", "program": "dft", "energy_above_hull_meV_per_atom": 4, "magnetic_order": "none"}, "notes_on_the_results": {"notes": ["By Löwdin's projections in the DFT code, Os's d orbitals hold 5.97 electrons, and dxy + dx²−y² − (dxz + dyz)/2 − dz² is +0.98, with z along the axis of Vzz. These counts move charge from anions to cations, so they compare only between sites with like neighbours, and to about 0.03 electron. A positive imbalance makes Vzz more positive, but uneven p orbitals, which aren't counted, often outweigh it."]}, "run_times": {"this_property": ["r²SCAN+rVV10 single point with electric field gradients (9 atoms, 192 k-points): 27 s on 4 vCPUs (Intel Xeon).", "r²SCAN+rVV10 single point (9 atoms, 192 k-points): 26 s on 4 vCPUs (AMD EPYC).", "Together these used 3.5 vCPU-minutes."]}}